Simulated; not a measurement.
{"formula": "GaNb4Se4S4", "space_group": "F-43m", "property": "relaxed structure and formation energy", "method": {"name": "r²SCAN", "program": "dft", "known_error": "On compounds other than oxides and halides in our tests, it missed measured formation enthalpies by 0.06 eV per atom and volumes by 1.6% on average. Its competing phases and elements may have used any of our builds. Put on one zero, their energies agreed within 0.13 meV per atom in nine of ten, but about one magnetic run in fifty ended in another state."}, "notes": ["A learned potential took the relaxation's first steps, and DFT finished it. No distortion of lower symmetry was looked for, except any that an order of spins or orbitals brings, so the crystal may be unstable against one.", "The hull is built from a list of measured and predicted phases of these elements, in the same method. Most of those were relaxed by a learned potential and then loosely by DFT, which in a few left the potential's cell as it was.", "In our tests the cohesive energies of 22 transition metals missed by 0.4 eV per atom on average, and a compound carries its elements' errors in proportion.", "The states at the Fermi level are averaged over about 0.1 eV.", "Our list of phases has no other structure of this formula, so none was compared."], "structure": {"cell": {"a": 10.188}, "sites": [["Ga", "4a", 0, 0, 0], ["Nb", "16e", 0.3935, 0.3935, 0.3935], ["Se", "16e", 0.6369, 0.6369, 0.6369], ["S", "16e", 0.1325, 0.1325, 0.1325]], "relaxed_in": "r²SCAN", "before_relaxation": {"source": "a calculated one from the Open Quantum Materials Database", "space_group": "F-43m", "cell": {"a": 10.222}, "sites": [["Ga", "4a", 0, 0, 0], ["Nb", "16e", 0.3933, 0.3933, 0.3933], ["Se", "16e", 0.6375, 0.6375, 0.6375], ["S", "16e", 0.1334, 0.1334, 0.1334]]}}, "values": {"formation_energy_eV_per_atom": -1.031, "energy_above_hull_meV_per_atom": 92, "cohesive_energy_eV_per_atom": 4.92, "band_gap_eV": 0.0, "states_at_fermi_level_per_eV_per_atom": 0.48, "unenhanced_sommerfeld_coefficient_mJ_per_K2_per_mol_of_atoms": 1.13, "density_g_per_cm3": 5.56, "volume_Å3_per_atom": 20.34, "magnetic_order": "none", "dimensions_of_bonding": 3, "is_polar": false, "nearest_neighbours_Å": {"Ga–S": 2.34, "Nb–Se": 2.52}, "neighbours": {"Ga": "4 S at 2.34 Å [GaS₄ tetrahedron]", "Nb": "3 Se at 2.52 Å, 3 S at 2.69 Å and 3 Nb at 3.07 Å [NbSe₃S₃ octahedron, angles 78 to 103°]", "Se": "3 Nb at 2.52 Å", "S": "1 Ga at 2.34 Å and 3 Nb at 2.69 Å"}, "lowest_mixture_of_other_formulas": [{"formula": "Nb2S3", "space_group": "P6_322", "share_of_atoms": 0.513, "formation_energy_eV_per_atom": -1.341, "structure_is_from": "our own calculations"}, {"formula": "NbSe2", "space_group": "P6_3/mmc", "share_of_atoms": 0.308, "formation_energy_eV_per_atom": -1.006, "structure_is_from": "the Materials Project"}, {"formula": "Ga7Se10", "space_group": "R32", "share_of_atoms": 0.145, "formation_energy_eV_per_atom": -0.703, "structure_is_by_analogy": true}, {"formula": "GaSe", "space_group": "P6_3/mmc", "share_of_atoms": 0.034, "formation_energy_eV_per_atom": -0.693, "structure_is_from": "the Materials Project"}], "energy_above_that_mixture_meV_per_atom": 92}, "notes_on_the_results": {"notes": ["Through its 4 S, Ga shares corners with 12 Nb. Through its 3 Se and 3 S, Nb shares edges with 6 Nb, and corners with 3 Ga.", "The formation energy is relative to α-Ga, bcc Nb, trigonal Se and orthorhombic S₈.", "No lower state came from starting with parallel or opposed spins."]}, "run_times": {"relaxation_and_ground_state": ["The learned potential PET-MAD, first guess at the structure, which DFT may not use (13 atoms): 10 s on 4 vCPUs (Intel Xeon).", "r²SCAN single point, 8 runs (13 atoms): from 12 s (5×5×5 k-mesh, light settings) to 33 s (5×5×5 k-mesh, spin-polarised, light settings) on 4 vCPUs (Intel Xeon), summing to 2.8 min.", "r²SCAN single point, 3 runs (26 atoms, 64 k-points, spin-polarised, light settings): 8 to 29 s each on 16 vCPUs, summing to 47 s.", "r²SCAN relaxation (13 atoms, 5×5×5 k-mesh, 4 steps): 12 s on 4 vCPUs (Intel Xeon).", "r²SCAN single point with band energies (13 atoms, 6×6×6 k-mesh, bands at 47 k-points): 34 s on 4 vCPUs (Intel Xeon).", "Together these used 28 vCPU-minutes."]}}